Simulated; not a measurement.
{"formula": "SrFePuN3", "space_group": "P2_1/m", "property": "refractive index and optical absorption", "method": {"name": "r²SCAN by independent particles, moved to HSE06's gap, without excitons, local fields, phonons or spin–orbit coupling", "program": "dft", "known_error": "We have no test on magnets, and in our tests on 54 other crystals with direct gaps over 1.2 eV, it missed the refractive index measured below the gap by 3% on average."}, "notes": ["Spin–orbit coupling, which is left out, splits a partly filled f shell, and may change the gap and this spectrum markedly.", "HSE06 can open a false gap in a magnetic chalcogenide, pnictide or intermetallic compound of V, Cr, Fe, Co or Ni that is really a metal, or make a real gap far too wide: in one of our tests three times the measured one.", "The onsets share the error of HSE06's gap. We have no test on such magnets, and in our tests on four magnetic dioxides of actinides HSE06 missed the measured gap by 0.3 eV on average.", "The remaining notes are on the crystal's structure and ground state.", "A partly filled 5f shell has several states in r²SCAN, and a calculation can end in one that is up to 0.1 eV per atom above the lowest, with another gap and another ranking of the magnetic orders.", "r²SCAN puts the filled 5f levels of plutonium too high and the empty ones too low, so the real gap may be much wider than r²SCAN's.", "r²SCAN can choose the wrong magnetic order, or give one to a crystal that really has none."], "caution": "Some of these results are doubtful; see the notes after them.", "values": {"refractive_index_at_long_wavelengths": 2.88, "electronic_permittivity": 8.29, "refractive_index_at_589_nm": 3.81, "refractive_index_at_589_nm_by_polarisation": {"at 39° from a": 2.53, "along b": 4.03, "at 50° from c": 4.66}, "birefringence_at_long_wavelengths": 0.883, "birefringence_at_589_nm": 2.13, "abbe_number": null, "onset_of_direct_absorption_at_1_per_μm_eV": 2.05, "onset_above_band_gap_eV": 0.06, "onset_of_direct_absorption_at_10_per_μm_eV": 2.18, "direct_absorption_at_589_nm_per_μm": 8.8, "efficiency_of_an_ideal_solar_cell_0.5_μm_thick_by_direct_absorption_percent": 20.9}, "structure": {"cell": {"a": 7.384, "b": 3.465, "c": 7.623, "beta": 100.8}, "sites": [["Sr", "2e", 0.1761, 0.25, 0.2006], ["Fe", "2e", 0.086, 0.25, 0.5924], ["Pu", "2e", 0.6491, 0.25, 0.1648], ["N", "2e", 0.1377, 0.25, 0.8462], ["N", "2e", 0.5619, 0.25, 0.8671], ["N", "2e", 0.8318, 0.25, 0.4942]], "relaxed_in": "r²SCAN", "starting_structure": "a calculated one from the Alexandria database"}, "ground_state": {"method": "r²SCAN", "program": "dft", "energy_above_hull_meV_per_atom": 38, "magnetic_order": "antiferromagnetic", "kind_of_order_is_decided_in_this_method": false}, "notes_on_the_results": {"notes": ["Every transition is moved up by 1.41 eV, which makes the least direct gap 2.05 eV, as in HSE06. The band gap in HSE06 is 1.99 eV, and without phonons nothing is absorbed between the two.", "The transition across r²SCAN's least direct gap is weak: its Kane energy 2|p|²/m is 0.02 eV, as a mean over polarisations. No transition at that point up to 3.0 eV higher has a mean Kane energy of 1 eV.", "Some polarisation reaches 1 per μm at 2.05 eV, and at 2.20 eV all of them do, a spread of 0.15 eV. The first polarisation lies along b and the last at 34° from a, 90° apart.", "Up to 9 eV, the mean ε₂, smoothed by 0.1 eV, has peaks of 11 at 3.1 eV and 6.4 at 6.1 eV.", "Light of 589 nm lies above the direct gap, so the index there is the real part of a complex one, which we haven't tested and which can change fast with the wavelength. The mean index doesn't rise from 656 nm to 486, where it is 3.43 and 3.38, so it has no Abbe number.", "Sunlight (AM1.5G) offers 14.9 mA/cm² above the band gap of 1.99 eV, of which a film 500 nm thick on a mirror, with no reflection at its front, absorbs 13.5 by direct transitions. With only the radiative loss of a perfect absorber with that gap, a film's efficiency would be 20.9%. That is as uncertain as the absorption near the edge.", "The shift exceeds the gap that it corrects, so the strength of the absorption near the edge is uncertain. Where that absorption is strong, the index is uncertain too, even at long wavelengths. In a magnet one shift for all transitions is crude, and those within an ion's own shell, which colour many such crystals, are missing. With Pu, spin–orbit coupling could lower the edge by anything from almost nothing to about 1.2 eV, and no value from this spectrum is corrected for that. If p, d or f levels of Pu form a band edge, spin–orbit coupling mixes them, which can brighten a weak or forbidden transition, though not one that parity forbids, and can shrink the spread between polarisations. r²SCAN misplaces the f levels of Pu, so the transitions from or to them are unreliable.", "The remaining notes are on the crystal's structure and ground state.", "The ground state's moments on plutonium are the spins alone, without the orbital moments that spin–orbit coupling brings. The real moments on plutonium, and their order, may be quite different, or they may vanish.", "Its orders lie further apart than couplings of spins could put them, mostly by their fillings of the 5f orbitals, so the order is in doubt."]}, "run_times": {"this_property": ["HSE06 single point with band energies, 2 runs (24 atoms, 18 k-points, bands at 11 k-points, spin-polarised): 19 to 27 min each on 16 vCPUs (Intel Xeon).", "PBEsol+U single point, 2 runs (24 atoms, 10 k-points, spin-polarised): 16 to 45 s each on 4 vCPUs (AMD EPYC).", "PBEsol+U search for the lowest filling of the orbitals (24 atoms, 10 k-points, spin-polarised, light settings): 1.7 min on 4 vCPUs (AMD EPYC).", "r²SCAN single point with independent-particle optics, 2 runs (24 atoms, 108 k-points, spin-polarised): 2.3 min (1 k-point for the optics, 120 empty bands) and 22 min (167 empty bands, k·p interpolation between the k-points) on 16 vCPUs.", "Together these used 19 vCPU-hours."]}}